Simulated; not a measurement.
{"material": "Cmcm Fe₃Al₂Si₄(010) on Cmcm ZrGe₂(010)", "family": "joints between two conductors", "design": {"substrate": "ZrGe2", "film": "Fe3Al2Si4", "fit": 1}, "method": "One abrupt interface between two stoichiometric slabs in vacuum, at 0 K, with the film strained to the substrate. Indices are on the axes of each space group's standard setting. Each crystal was relaxed beforehand in r²SCAN+rVV10 in VASP. The learned potential PET-MAD ranked its faces and endings, and with D3 chose the arrangement, and but for magnetic metals and some other magnets set the film's thinning and inner displacements and each slab's far face, which DFT holds as they are. r²SCAN+rVV10 in our DFT code (PAW, 480 eV, dipole correction) relaxed up to 6 Å on each side of the interface, and the same atoms of each slab alone, for up to three pairs of endings. The values are those of the pair with the highest work of separation less the cost of its two cuts, which is the potential's less what the bare slabs gain in DFT.", "check_against_measurements": {"summary": "The works were compared with published values for 30 pairs. The 6 pairs of solid elements, whose values rest on estimated surface energies, were 0.27 J/m² off (root mean square), but the 24 of a metal on a carbide, nitride or boride, mostly measured as liquid drops and then raised by 28% (the median by which the solid metals' calculated surface energies exceed their liquids' measured surface tensions), were 1.3 J/m² too high on average, and their differences hardly beat predicting none (1.15 against 1.26 J/m²). The work functions of 41 faces, nearly all of elements, were 0.31 eV off, and 0.11 eV too low on average. Works between other compounds, and the distance, are unchecked. About a fifth of the library was added after this comparison: most of its magnets, ordered alloys and semimetals, every crystal of over 24 atoms, and those with Pr, Nd or a noble gas.", "properties": {"work of separation": {"bar": "missed, with an error in a change of 1.18 J/m², against a bar of 0.45 and 1.44 for predicting no change", "least_change_taken_as_resolved": "1.45 J/m²"}, "contact potential": {"bar": "missed, with an error in a change of 0.41 eV, against a bar of 0.30 and 0.82 for predicting no change", "least_change_taken_as_resolved": "0.45 eV"}}}, "warnings": ["Nothing tests how far the two crystals would react in time, or whether this interface could be grown. Other faces, endings or oxygen contents can give very different values."], "substrate": {"formula": "ZrGe2", "space_group": "Cmcm", "lattice_lengths_A": [3.81, 15.131, 3.762], "face": "(010)", "cells_in_the_ending": 1, "outer_planes_before_relaxing": "Zr, Ge at 0.7 Å, Ge at 2.5 Å", "on_the_relaxed_bare_face": "each element's outermost atom lies at a depth of 0.0 Å for Ge and 0.1 Å for Zr", "bare_work_function_eV": 3.69}, "film": {"formula": "Fe3Al2Si4", "space_group": "Cmcm", "lattice_lengths_A": [3.621, 12.104, 9.961], "face": "(010)", "cells_in_the_ending": 1, "outer_planes_before_relaxing": "Al₂, Fe₃ at 1.1 Å, Si₂ at 1.5 Å, Si₂ at 2.3 Å", "on_the_relaxed_bare_face": "each element's outermost atom lies at a depth of 0.0 Å for Al, 1.0 Å for Fe and 1.3 Å for Si", "note": "The lattice lengths are the unstrained crystal's, and the bare levels the strained film's.", "bare_work_function_eV": 3.96}, "fit": "2 cells of Fe₃Al₂Si₄(010) on 5 of ZrGe₂(010), with [100] along [001], in 71.7 Å² and 132 atoms; the film is strained by +3.9% and −4.4% in the plane and −0.5% along its normal", "values": {"work_of_separation_J_per_m2": 3.08, "shortest_distance_across_A": 2.38, "contact_potential_eV": 0.27}, "standard_errors": {}, "definitions": {"work_of_separation_J_per_m2": "The energy to part the interface into two relaxed slabs, with the film still strained.", "shortest_distance_across_A": "The shortest distance between an atom of the substrate and one of the film.", "contact_potential_eV": "The film's work function less the substrate's, on the bare faces that join."}, "search": ["the learned potential PET-MAD, with D3's dispersion, relaxed 72 placings of 9 pairs of endings, and has a work of separation of 3.20 J/m² for this one", "ZrGe₂ ends, before relaxing and in one cell of its face, in Zr, Ge at 0.7 Å, Ge at 2.5 Å", "Fe₃Al₂Si₄ ends, before relaxing and in one cell of its face, in Al₂, Fe₃ at 1.1 Å, Si₂ at 1.5 Å, Si₂ at 2.3 Å"], "other_endings": ["in the same DFT with Fe₃Al₂Si₄ ending in Al₂Si, Fe₃ at 1.2 Å, Si₂ at 1.6 Å, Si₂ at 2.5 Å, which ranks 0.40 J/m² behind: contact potential +0.42 eV and work of separation 2.56 J/m², with a bare work function of 4.11 eV for Fe₃Al₂Si₄ and Si–Zr nearest across (its joined cell's furthest atom, of Si, moved 0.79 Å)", "in the same DFT with ZrGe₂ ending in Ge, Zr at 0.7 Å, Ge₂ at 2.9 Å and Fe₃Al₂Si₄ ending in Al₂Si, Fe₃ at 1.2 Å, Si₂ at 1.6 Å, Si₂ at 2.5 Å, which ranks 0.59 J/m² behind: contact potential −0.17 eV and work of separation 2.29 J/m², with a bare work function of 4.28 eV for ZrGe₂, a bare work function of 4.11 eV for Fe₃Al₂Si₄ and Si–Ge nearest across (its joined cell's furthest atom, of Si, moved 0.81 Å)"], "bonding": "shortest distance across 2.38 Å (Fe–Ge, the film's atom first); contacts within 1.17 times their covalent radii and 0.7 Å of both atoms' shortest: Fe–Ge 5.6 per nm² at 2.38–2.92 Å, Al–Ge 5.6 per nm² at 2.50–2.54 Å, Al–Zr 11.2 per nm² at 2.82–2.92 Å, Si–Zr 4.2 per nm² at 2.91–2.93 Å, Fe–Zr 8.4 per nm² at 2.94–3.13 Å", "structure": {"cell_A": [[3.762, 0.0, 0.0], [0.0, 19.05, 0.0], [0.0, 0.0, 40.32]], "symbols": "Ge Ge Zr Ge Ge Zr Ge Ge Zr Ge Ge Zr Ge Ge Zr Ge Ge Zr Ge Ge Zr Ge Ge Zr Ge Ge Zr Ge Ge Zr Ge Ge Zr Ge Ge Zr Ge Ge Zr Ge Ge Zr Ge Ge Zr Ge Ge Zr Ge Ge Zr Ge Ge Zr Ge Ge Zr Ge Ge Zr Si Si Al Al Fe Fe Fe Si Si Si Si Si Si Fe Fe Fe Al Al Si Si Al Al Fe Fe Fe Si Si Si Si Si Si Fe Fe Fe Al Al Si Si Al Al Fe Fe Fe Si Si Si Si Si Si Fe Fe Fe Al Al Si Si Al Al Fe Fe Fe Si Si Si Si Si Si Fe Fe Fe Al Al", "substrate_atoms": 60, "positions_from_the_learned_potential_A": [[0.94, 1.9, 7.12], [2.82, 0.0, 7.14], [2.82, 1.9, 9.43], [0.94, 19.04, 9.92], [2.82, 0.0, 11.77], [0.94, 1.9, 12.5], [0.94, 3.81, 14.68], [2.82, 1.9, 14.69], [2.82, 0.04, 16.84], [0.94, 1.94, 17.85], [2.82, 1.95, 19.76], [0.94, 3.81, 20.53], [0.94, 5.71, 7.12], [2.82, 3.81, 7.14], [2.82, 5.71, 9.43], [0.94, 3.8, 9.92], [2.82, 3.81, 11.77], [0.94, 5.72, 12.5], [0.94, 7.62, 14.68], [2.82, 5.72, 14.69], [2.82, 3.81, 16.93], [0.94, 5.68, 17.85], [2.82, 5.68, 19.76], [0.94, 7.82, 19.72], [0.94, 9.52, 7.12], [2.82, 7.62, 7.14], [2.82, 9.52, 9.43], [0.94, 7.61, 9.92], [2.82, 7.62, 11.77], [0.94, 9.52, 12.5], [0.94, 11.43, 14.68], [2.82, 9.52, 14.69], [2.82, 7.58, 16.84], [0.94, 9.58, 17.32], [2.82, 9.69, 19.03], [0.94, 11.45, 20.04], [0.94, 13.33, 7.12], [2.82, 11.43, 7.14], [2.82, 13.33, 9.43], [0.94, 11.42, 9.92], [2.82, 11.43, 11.77], [0.94, 13.33, 12.5], [0.94, 15.24, 14.68], [2.82, 13.33, 14.69], [2.82, 11.54, 16.84], [0.94, 13.33, 17.95], [2.82, 13.33, 20.47], [0.94, 15.22, 20.04], [0.94, 17.14, 7.12], [2.82, 15.24, 7.14], [2.82, 17.14, 9.43], [0.94, 15.23, 9.92], [2.82, 15.24, 11.77], [0.94, 17.14, 12.5], [0.94, 19.05, 14.68], [2.82, 17.14, 14.69], [2.82, 15.13, 16.84], [0.94, 17.1, 17.32], [2.82, 16.98, 19.03], [0.94, 18.84, 19.72], [0.95, 13.32, 33.2], [0.94, 8.59, 32.06], [2.82, 14.75, 32.09], [2.83, 11.91, 32.09], [0.94, 13.33, 30.91], [2.83, 9.74, 30.86], [2.82, 7.4, 30.86], [0.94, 11.05, 30.57], [0.94, 15.62, 30.57], [0.95, 8.57, 29.74], [2.83, 13.33, 29.64], [2.83, 10.86, 28.87], [2.83, 6.28, 28.87], [0.94, 12.16, 28.5], [0.95, 14.51, 28.5], [2.83, 8.57, 28.45], [0.95, 7.22, 27.44], [0.95, 9.93, 27.44], [2.83, 13.34, 27.25], [2.83, 8.56, 26.21], [0.95, 14.66, 25.96], [0.95, 12.01, 25.96], [2.82, 13.34, 24.89], [0.94, 9.77, 24.94], [0.94, 7.38, 24.97], [2.83, 11.06, 24.57], [2.82, 15.61, 24.57], [2.82, 8.59, 23.91], [0.95, 13.34, 23.32], [0.94, 10.83, 22.9], [0.94, 6.24, 22.91], [2.83, 12.09, 22.5], [2.83, 14.59, 22.5], [0.94, 8.53, 22.58], [2.82, 7.22, 21.72], [2.82, 9.75, 21.55], [0.95, 3.8, 33.2], [0.94, 18.12, 32.06], [2.82, 5.22, 32.09], [2.83, 2.39, 32.09], [0.94, 3.81, 30.91], [2.83, 0.21, 30.86], [2.82, 16.93, 30.86], [0.94, 1.52, 30.57], [0.94, 6.09, 30.57], [0.95, 18.09, 29.74], [2.83, 3.81, 29.64], [2.83, 1.33, 28.87], [2.83, 15.81, 28.87], [0.94, 2.63, 28.5], [0.95, 4.99, 28.5], [2.83, 18.1, 28.45], [0.95, 16.74, 27.44], [0.95, 0.4, 27.44], [2.83, 3.81, 27.25], [2.83, 18.11, 26.21], [0.94, 5.13, 25.98], [0.95, 2.49, 25.98], [2.82, 3.81, 24.94], [0.95, 0.24, 24.97], [0.94, 16.91, 24.94], [2.83, 1.53, 24.61], [2.82, 6.09, 24.61], [2.83, 18.08, 23.9], [0.94, 3.81, 23.41], [0.94, 1.38, 22.92], [0.95, 15.84, 22.9], [2.82, 2.65, 22.6], [2.82, 4.97, 22.59], [0.94, 18.14, 22.57], [2.82, 16.92, 21.54], [2.82, 0.4, 21.72]], "relaxed_positions_A": [[0.94, 1.9, 7.12], [2.82, 0.0, 7.14], [2.82, 1.9, 9.43], [0.94, 19.04, 9.92], [2.82, 0.0, 11.77], [0.94, 1.9, 12.5], [0.94, 3.81, 14.68], [2.82, 1.9, 14.69], [2.82, 0.03, 16.86], [0.94, 1.92, 17.8], [2.82, 1.93, 19.78], [0.94, 3.81, 20.42], [0.94, 5.71, 7.12], [2.82, 3.81, 7.14], [2.82, 5.71, 9.43], [0.94, 3.8, 9.92], [2.82, 3.81, 11.77], [0.94, 5.72, 12.5], [0.94, 7.62, 14.68], [2.82, 5.72, 14.69], [2.82, 3.81, 16.92], [0.94, 5.7, 17.8], [2.82, 5.69, 19.78], [0.94, 7.82, 19.75], [0.94, 9.52, 7.12], [2.82, 7.62, 7.14], [2.82, 9.52, 9.43], [0.94, 7.61, 9.92], [2.82, 7.62, 11.77], [0.94, 9.52, 12.5], [0.94, 11.43, 14.68], [2.82, 9.52, 14.69], [2.82, 7.59, 16.86], [0.94, 9.58, 17.33], [2.82, 9.68, 19.05], [0.94, 11.43, 20.09], [0.94, 13.33, 7.12], [2.82, 11.43, 7.14], [2.82, 13.33, 9.43], [0.94, 11.42, 9.92], [2.82, 11.43, 11.77], [0.94, 13.33, 12.5], [0.94, 15.24, 14.68], [2.82, 13.33, 14.69], [2.82, 11.54, 16.86], [0.94, 13.33, 17.94], [2.82, 13.34, 20.51], [0.94, 15.24, 20.09], [0.94, 17.14, 7.12], [2.82, 15.24, 7.14], [2.82, 17.14, 9.43], [0.94, 15.23, 9.92], [2.82, 15.24, 11.77], [0.94, 17.14, 12.5], [0.94, 19.05, 14.68], [2.82, 17.14, 14.69], [2.82, 15.13, 16.86], [0.94, 17.09, 17.33], [2.82, 16.99, 19.05], [0.94, 18.85, 19.75], [0.94, 13.33, 33.28], [0.94, 8.6, 32.14], [2.82, 14.75, 32.16], [2.82, 11.91, 32.17], [0.94, 13.33, 30.99], [2.82, 9.74, 30.94], [2.82, 7.4, 30.94], [0.94, 11.05, 30.65], [0.94, 15.62, 30.65], [0.94, 8.57, 29.82], [2.82, 13.33, 29.71], [2.82, 10.86, 28.94], [2.82, 6.28, 28.94], [0.94, 12.16, 28.57], [0.94, 14.51, 28.57], [2.82, 8.57, 28.53], [0.94, 7.22, 27.52], [0.94, 9.93, 27.52], [2.82, 13.34, 27.33], [2.82, 8.56, 26.28], [0.94, 14.65, 26.01], [0.94, 12.02, 26.01], [2.82, 13.34, 24.93], [0.94, 9.78, 24.99], [0.94, 7.38, 25.01], [2.82, 11.06, 24.62], [2.82, 15.61, 24.61], [2.82, 8.59, 23.98], [0.94, 13.34, 23.33], [0.94, 10.85, 22.95], [0.94, 6.25, 22.97], [2.82, 12.09, 22.54], [2.82, 14.58, 22.54], [0.94, 8.55, 22.61], [2.82, 7.22, 21.77], [2.82, 9.77, 21.58], [0.94, 3.8, 33.28], [0.94, 18.12, 32.14], [2.82, 5.22, 32.16], [2.82, 2.39, 32.17], [0.94, 3.81, 30.99], [2.82, 0.22, 30.94], [2.82, 16.93, 30.94], [0.94, 1.53, 30.65], [0.94, 6.09, 30.65], [0.94, 18.1, 29.82], [2.82, 3.81, 29.71], [2.82, 1.34, 28.94], [2.82, 15.81, 28.94], [0.94, 2.63, 28.57], [0.94, 4.99, 28.57], [2.82, 18.1, 28.53], [0.94, 16.74, 27.52], [0.94, 0.4, 27.52], [2.82, 3.81, 27.33], [2.82, 18.11, 26.28], [0.94, 5.12, 26.03], [0.94, 2.5, 26.03], [2.82, 3.81, 24.97], [0.94, 0.25, 25.01], [0.94, 16.89, 24.99], [2.82, 1.53, 24.65], [2.82, 6.09, 24.65], [2.82, 18.08, 23.98], [0.94, 3.81, 23.34], [0.94, 1.37, 22.97], [0.94, 15.82, 22.95], [2.82, 2.62, 22.62], [2.82, 5.0, 22.62], [0.94, 18.12, 22.6], [2.82, 16.91, 21.58], [2.82, 0.4, 21.77]], "largest_force_eV_per_A": 0.078}, "run_times": ["structure search with the learned potential PET-MAD and D3 (132 atoms): 293 s on 16 vCPUs (AMD EPYC).", "r²SCAN+rVV10 relaxation of a slab in our DFT code, 7 runs (60 to 132 atoms): 49 to 793 s each on 16 vCPUs (AMD EPYC, Intel Xeon).", "r²SCAN+rVV10 single point of a slab in our DFT code, 7 runs (60 to 132 atoms): 40 to 958 s each on 16 vCPUs (AMD EPYC, Intel Xeon)."]}